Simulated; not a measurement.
{"formula": "Ca2Zn3Ga5", "space_group": "P-4m2", "property": "optical response and colour of a metal", "method": {"name": "r²SCAN", "program": "dft", "known_error": "In our tests on 21 metals, its reflectance near 633 nm missed the measured one by 4 percentage points in the median, but by 19 to 28 in copper, TiN and AuAl₂, and in an earlier test by 38 in VN."}, "notes": ["The spectrum is that of independent particles, without local fields or spin–orbit coupling. The free electrons' damping isn't calculated, but taken as 0.1 eV. The transitions between bands are smeared by 0.1 eV, and their lifetimes, which would smooth peaks and dips, are left out.", "A reflectance is a flat surface's at normal incidence, and the colour is that of its mirror reflection in daylight. They and ε are means over polarisations. The film is free-standing and has that mean ε, and the sunlight is AM1.5G. The sphere is far smaller than the wavelength, and a value for a range is a mean over photon energy.", "The lowest plasmon is taken as the first energy at which ε₁ rises through zero with an ε₂ under 2, or under 5 if that zero is sharp. The strongest peak of energy loss can lie far higher. Over 8 eV ε₁ often grazes zero, so the plasmon can be many eV wide, and another zero could have counted. Its energy hasn't been tested against measurement."], "structure": {"cell": {"a": 4.15, "c": 11.032}, "sites": [["Ca", "2g", 0, 0.5, 0.2436], ["Zn", "1a", 0, 0, 0], ["Zn", "2g", 0, 0.5, 0.8658], ["Ga", "1b", 0.5, 0.5, 0], ["Ga", "1c", 0.5, 0.5, 0.5], ["Ga", "1d", 0, 0, 0.5], ["Ga", "2g", 0, 0.5, 0.6437]], "relaxed_in": "r²SCAN", "starting_structure": "a calculated one from the Alexandria database"}, "values": {"unscreened_plasma_energy_of_free_electrons_eV": 5.46, "least_unscreened_plasma_energy_over_polarisations_eV": 3.84, "polarisation_of_plasmon_and_onset": "across c", "lowest_plasmon_eV": 13.19, "interband_onset_eV": null, "reflectance_percent": {"450 nm": 59, "550 nm": 60, "633 nm": 63, "650 nm": 62}, "permittivity_at_633_nm": {"ε1": -2.1, "ε2": 35}, "interband_ε2": {"0.5 eV": 32, "0.75 eV": 26, "1 eV": 28, "1.25 eV": 23, "1.5 eV": 16, "2 eV": 32, "3 eV": 22, "5 eV": 6.1}, "plasmonic_quality_−ε1/ε2_at_633_nm": 0.06, "colour_CIELAB": {"L*": 82, "a*": 1, "b*": 1, "C*": 1}, "sunlight_absorbed_by_an_opaque_piece_percent": 38, "daylight_through_a_10_nm_film_percent": 16, "width_of_hyperbolic_range_eV": 0.0, "absorption_of_a_small_sphere_in_water_um2_per_um3": {"400 to 700 nm": 11, "700 to 1350 nm": 5.5}, "mean_interband_ε2_from_800_to_2500_nm": 24}, "ground_state": {"method": "r²SCAN", "program": "dft", "energy_above_hull_meV_per_atom": 33, "magnetic_order": "none"}, "notes_on_the_results": {"notes": ["The free electrons' plasma energy is 5.46 eV (6.1 across c and 3.8 along c). The plasmon is given for light polarised across c, where the crystal conducts best. That polarisation's ε₁ first rises through zero at 1.47 eV, but with an ε₂ of 13 that is too damped to count as a plasmon. The lowest zero that is sharp, or has little loss, is the plasmon at 13.19 eV.", "Up to 8 eV, the mean ε₂ of the transitions between bands has a local peak of 36 at 1.9 eV. For light polarised across c, the ε₂ of the transitions between bands is already over 1 at 0.3 eV, the lowest energy that is looked at, so no onset is given. A clear window, in which it stays under 1 just above the plasmon, is looked for only where the plasmon lies under 5 eV.", "At 633 nm, by axis, ε is −3.7 + 40i across c and 1.0 + 25i along c. Depending on the polarisation, it reflects 66% across c and 56% along c, a contrast of 9 points by the unrounded values.", "Between 0.5 and 5 eV, a small sphere of it in water absorbs with its most prominent peak at 1.44 eV, where its cross-section for each volume is 9.7 μm² per μm³ and ε is −2.6 + 13i for the polarisation that absorbs most. By 5 eV that cross-section has risen further, to 73. The sphere's plasmon needs ε₁ near −3.5 and a small ε₂.", "From 1.93 eV to 2.87 eV, ε₁ is negative for one polarisation and positive for another, and that is the widest of several such stretches. But to count as hyperbolic it has to be larger in size than ε₂ in both, and no such range is 0.05 eV wide. Within that stretch it comes nearest at 2.24 eV, where ε is −7.1 + 25i across c and 2.8 + 23i along c.", "The remaining notes are on the crystal's structure and ground state.", "Another structure of this formula, one from Alexandria in space group Ibam, lies 24 meV per atom below the crystal."]}, "run_times": {"this_property": ["r²SCAN single point with independent-particle optics (10 atoms, 324 k-points, 162-point k-mesh for the optics, 128 bands, k·p interpolation between the k-points): 1.8 min on 4 vCPUs (Intel Xeon)."]}}